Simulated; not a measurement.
{"formula": "Sr2SnF8", "space_group": "C2/m", "property": "Seebeck coefficient against doping and temperature", "of": {"carriers": "electrons"}, "method": {"name": "Boltzmann equation at a constant relaxation time, on r²SCAN's bands with spin–orbit coupling", "program": "The DFT code and BoltzTraP2 26.3.1", "known_error": "In our only tests with gaps over 1 eV in r²SCAN, on three oxides and TiCoSb, whose gaps reach 2.2 eV, it fell short of all 14 measured coefficients, typically by a third."}, "notes": ["BoltzTraP2 interpolated the bands from 192 k-points that symmetry leaves distinct, and misses further points near the edges by about 1 meV.", "Each mass is that of one parabolic band with as many electrons and the same conductivity or Seebeck coefficient.", "The values without an axis are for grains of all orientations side by side. In so low a symmetry the axes are the conductivity's principal ones, which are found anew at each doping and temperature.", "While one sign of carrier conducts, the coefficient depends on how the relaxation time changes with energy, and not on its length. The second set of values has scattering in proportion to the density of states, which in doped crystals missed measurements by more, nearly always falling short, and sometimes had the wrong sign.", "The highest power factor is sought among the dopings of 10¹⁷ to 10²¹ per cm³ that give the coefficient the carriers' own sign, and leave the Fermi level within 0.5 eV of the gap.", "Doping only moves the Fermi level in the static crystal's bands, which is crude at 10²¹ per cm³. Phonon drag and polarons are left out, and whether the crystal can be so doped or so heated isn't calculated.", "The remaining notes are on the crystal's structure and ground state.", "The gap of a halide in r²SCAN is typically 25 to 35% too narrow, by our tests."], "values": {"net_doping_per_cm3": [1e+18, 1e+19, 1e+20, 1e+21], "seebeck_coefficient_microvolt_per_K": {"300 K": [-458, -264, -100, -24], "600 K": [-549, -352, -168, -47], "900 K": [-603, -406, -215, -68]}, "seebeck_coefficient_with_scattering_by_density_of_states_microvolt_per_K": {"300 K": [-406, -216, -66, -4], "600 K": [-496, -300, -122, -9], "900 K": [-547, -350, -162, -18]}, "seebeck_coefficient_by_axis_microvolt_per_K": {"best conducting": {"300 K": [-458, -264, -100, -24], "600 K": [-550, -353, -168, -46], "900 K": [-603, -406, -215, -65]}, "second": {"300 K": [-458, -264, -100, -26], "600 K": [-550, -354, -170, -51], "900 K": [-606, -408, -218, -75]}, "third": {"300 K": [-457, -263, -98, -22], "600 K": [-547, -350, -166, -43], "900 K": [-600, -402, -212, -63]}}, "conductivity_over_relaxation_time_1e18_per_ohm_m_s": {"300 K": [0.036, 0.36, 3.5, 26], "600 K": [0.034, 0.34, 3.3, 25], "900 K": [0.032, 0.32, 3.1, 24]}, "conductivity_over_relaxation_time_by_axis_1e18_per_ohm_m_s": {"best conducting": {"300 K": [0.042, 0.42, 4.0, 30], "600 K": [0.04, 0.4, 3.8, 29], "900 K": [0.037, 0.37, 3.6, 27]}, "second": {"300 K": [0.039, 0.39, 3.7, 29], "600 K": [0.037, 0.37, 3.6, 29], "900 K": [0.035, 0.35, 3.4, 27]}, "third": {"300 K": [0.029, 0.28, 2.7, 19], "600 K": [0.027, 0.27, 2.5, 18], "900 K": [0.025, 0.25, 2.4, 17]}}, "fermi_level_above_the_conduction_band_bottom_eV": {"300 K": [-0.07, -0.01, 0.09, 0.4], "600 K": [-0.2, -0.08, 0.07, 0.4], "900 K": [-0.35, -0.17, 0.03, 0.38]}, "conductivity_mass_in_electron_masses": {"300 K": [0.77, 0.78, 0.81, 1.1], "600 K": [0.82, 0.82, 0.85, 1.1], "900 K": [0.87, 0.87, 0.9, 1.2]}, "seebeck_mass_in_electron_masses": {"300 K": [0.76, 0.76, 0.77, 0.8], "600 K": [0.77, 0.77, 0.78, 0.79], "900 K": [0.78, 0.78, 0.79, 0.78]}, "highest_power_factor_over_relaxation_time_1e10_W_per_m_K2_s": {"300 K": 3.6, "600 K": 9.6, "900 K": 16}, "doping_at_that_power_factor_per_cm3": {"300 K": 5e+19, "600 K": 2e+20, "900 K": 3e+20}, "seebeck_coefficient_at_that_power_factor_microvolt_per_K": {"300 K": -137, "600 K": -139, "900 K": -148}, "gap_of_these_bands_eV": 5.47}, "structure": {"cell": {"a": 10.153, "b": 7.664, "c": 4.724, "beta": 109.25}, "sites": [["Sr", "4i", 0.3398, 0, 0.6407], ["Sn", "2a", 0, 0, 0], ["F", "4i", 0.1185, 0, 0.7514], ["F", "4i", 0.4098, 0, 0.1911], ["F", "8j", 0.1285, 0.1781, 0.2549]], "relaxed_in": "r²SCAN", "starting_structure": "a calculated one from the Alexandria database"}, "ground_state": {"method": "r²SCAN", "program": "dft", "energy_above_hull_meV_per_atom": 8, "magnetic_order": "none"}, "notes_on_the_results": {"notes": ["The bands have a gap of 5.47 eV, against a gap of 5.47 eV without spin–orbit coupling.", "Within 0.3 eV of their bottom, the conduction bands have minima at Γ (one valley)."]}, "run_times": {"this_property": ["r²SCAN+SOC single point with band energies, 3 runs (11 atoms, 60 k-points): from 10 s (bands at 12 k-points) to 22 s (bands at 146 k-points) on 16 vCPUs (AMD EPYC), summing to 49 s.", "BoltzTraP2, band interpolation and Boltzmann transport (11 atoms, 9 bands, 192 irreducible k-points): 5 s on 4 vCPUs (Intel Xeon).", "BoltzTraP2, band interpolation and search for valleys (11 atoms, 9 bands, 192 irreducible k-points): 3 s on 4 vCPUs (Intel Xeon).", "Together these used 14 vCPU-minutes."]}}